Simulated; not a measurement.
{"formula": "Sr2BiAlSe5", "space_group": "Cmc2_1", "property": "refractive index and optical absorption", "method": {"name": "r²SCAN+rVV10 by independent particles, moved to HSE06's gap, without excitons, local fields, phonons or spin–orbit coupling", "program": "dft", "known_error": "In our tests on 54 crystals with direct gaps over 1.2 eV, it missed the refractive index measured below the gap by 3% on average, while Abbe numbers were about a quarter too high, and absorption near the edge was often only half the measured."}, "notes": ["If p, d or f levels of Bi form a band edge, spin–orbit coupling mixes them, which can brighten a weak or forbidden transition, though not one that parity forbids, and can shrink the spread between polarisations.", "The onsets share the error of HSE06's gap. In our tests on 56 compounds of Tl, Pb or Bi, HSE06 without spin–orbit coupling missed the measured gap by 0.5 eV on average, and was usually too wide.", "Coordinates of k are in the reciprocal axes of the conventional cell.", "The remaining notes are on the crystal's structure and ground state.", "Without spin–orbit coupling, the gap in r²SCAN+rVV10 of a compound of Pb, Bi or Po can be far wider than the real one, as it is in PbTe and Bi₂Te₃.", "With spin–orbit coupling a gap in r²SCAN+rVV10 is usually too narrow, so it needn't be nearer the real one than the gap without."], "caution": "Some of these results are doubtful; see the notes after them.", "structure": {"cell": {"a": 4.112, "b": 18.415, "c": 12.969}, "sites": [["Sr", "4a", 0, 0.1129, 0], ["Sr", "4a", 0, 0.1247, 0.3527], ["Bi", "4a", 0, 0.2046, 0.6494], ["Al", "4a", 0, 0.4468, 0.2618], ["Se", "4a", 0, 0.0301, 0.6619], ["Se", "4a", 0, 0.2869, 0.996], ["Se", "4a", 0, 0.3215, 0.3155], ["Se", "4a", 0, 0.3527, 0.6745], ["Se", "4a", 0, 0.4931, 0.9207]], "relaxed_in": "r²SCAN+rVV10", "starting_structure": "a calculated one from the Alexandria database"}, "values": {"refractive_index_at_long_wavelengths": 2.71, "electronic_permittivity": 7.34, "refractive_index_at_589_nm": 3.0, "refractive_index_at_589_nm_by_polarisation": {"along a": 3.05, "along b": 2.98, "along c": 2.97}, "birefringence_at_long_wavelengths": 0.054, "birefringence_at_589_nm": 0.084, "abbe_number": null, "onset_of_direct_absorption_at_1_per_μm_eV": 2.59, "onset_above_band_gap_eV": 0.23, "onset_of_direct_absorption_at_10_per_μm_eV": 3.06, "direct_absorption_at_589_nm_per_μm": 0, "efficiency_of_an_ideal_solar_cell_0.5_μm_thick_by_direct_absorption_percent": 9.4}, "ground_state": {"method": "r²SCAN+rVV10", "program": "dft", "energy_above_hull_meV_per_atom": 3, "magnetic_order": "none"}, "notes_on_the_results": {"notes": ["Every transition is moved up by 0.33 eV, which makes the least direct gap 2.58 eV, as in HSE06. The band gap in HSE06 is 2.36 eV, and without phonons nothing is absorbed between the two.", "The transition across r²SCAN+rVV10's least direct gap, at a point near k = (0, 0.56, 0), is weak: its Kane energy 2|p|²/m is 0.39 eV, as a mean over polarisations (0.00 along a, 0.68 along b and 0.49 along c). The first transition at that point whose mean Kane energy is 1 eV or more lies 0.66 eV higher.", "Some polarisation reaches 1 per μm at 2.58 eV, and at 2.84 eV all of them do, a spread of 0.26 eV. By axis, it is first reached at 2.84 eV along a, 2.58 eV along b and 2.58 eV along c.", "Up to 10 eV, the mean ε₂, smoothed by 0.1 eV, has peaks of 13 at 4.1 eV and 8.1 at 6.2 eV.", "The mean index rises by 0.3567 from 656 to 486 nm, for an Abbe number of 5.6, which doesn't count, since the crystal absorbs at or near those wavelengths.", "Sunlight (AM1.5G) offers 8.1 mA/cm² above the band gap of 2.36 eV, of which a film 500 nm thick on a mirror, with no reflection at its front, absorbs 5.0 by direct transitions. With only the radiative loss of a perfect absorber with that gap, a film's efficiency would be 9.4%.", "Spin–orbit coupling, which is left out, narrows the least direct gap by 0.58 eV, and may move the onsets by as much. The absorption at 589 nm could then be much stronger. A solar cell's efficiency could be far from this one."]}, "run_times": {"this_property": ["HSE06 single point with band energies (18 atoms, 20 k-points, bands at 4 k-points): 41 s on 16 vCPUs (AMD EPYC).", "r²SCAN+rVV10 single point with independent-particle optics (18 atoms, 40 k-points, 20-point k-mesh for the optics, 226 bands, k·p interpolation between the k-points): 3.2 min on 4 vCPUs (AMD EPYC).", "r²SCAN+rVV10 single point with independent-particle optics (18 atoms, 40 k-points, 1 k-point for the optics, 53 empty bands): 1.7 min on 4 vCPUs (AMD EPYC).", "Together these used 31 vCPU-minutes."]}}